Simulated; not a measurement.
{"material": "Cr(110) on InTaO₄(010) (wolframite structure)", "family": "metal films on oxides and halides", "design": {"metal": "Cr(110)", "substrate": "InTaO4(010)"}, "interface": "Cr(110) on InTaO₄(010) (wolframite structure)", "metal_structure": "bcc", "model": "A clean film on a clean face, at 0 K. It is strained to a common cell with at least six of its atoms to a layer, and never to a smaller one or a multiple of that, even where the two lattices match, so it usually meets the face at many different sites. The work of adhesion is the work to part them, or twice the metal's surface energy if that is less. The contact angle follows from it by the Young–Dupré equation.", "method": "r²SCAN+rVV10 with PAW at 450 eV, in our DFT code. The learned potential PET-MAD searched for the face's reconstruction and the film's placing, and DFT relaxed the lowest that it found, with the ceramic's lower half held and the film's outer layers rigid. There is no dipole correction. Each material's crystal and surface energy, and an insulator's band edges, were calculated once beforehand, and aren't among this design's timed runs.", "check_against_measurements": {"summary": "The work of adhesion was compared with published wetting, mostly read at second hand (Harding 1970, Ogino 1973, Li 1992, Gladkikh 2015, and others). Nearly all is of liquid drops, whose works were divided by 0.78, the median ratio of the liquids' measured tensions to the calculated surface energies. On 46 pairs, changes were 0.73 J/m² off, against 0.84 for predicting none, but changes of substrate alone were no better than predicting none, and Fe, Co and Ni on silica came out about 1 J/m² too low. So the least change is supported only for a change of metal. A single contact angle, fitted to all pairs, does better, at 0.60. Pairs that reacted in the laboratory were left out, though some are allowed here, such as Ti on MgO. The angle was not scored, and the height and the barrier are unchecked. Three pairs that were found later, on Y₂O₃ and BaTiO₃, were missed by 0.4 to 0.6 J/m², and leave those figures nearly as they are. Only 16 of the listed crystals were compared, so the rest are unchecked, as are films of Sb, Bi and compounds.", "properties": {"work of adhesion": {"bar": "missed, with an error in a change of 0.73 J/m² where at most 0.45 was allowed, and 73% of signs right where 80% were needed", "least_change_taken_as_resolved": "0.8 J/m²"}}, "failed": {"a work of adhesion's change between two substrates": "an error in a change of 0.68 J/m², against a bar of 0.45 and 0.60 for predicting no change"}}, "warnings": ["This method makes chromium far too magnetic, with 2.4 to 2.8 μB inside test films and a lattice constant of 2.945 Å in our DFT code, and 2.7 μB and 2.950 Å for the crystal in VASP, against a measured 0.62 μB and 2.884 Å (as quoted by Harris-Lee et al. 2021, arXiv:2103.02532). Held nonmagnetic, in cells of other strains, its surface energy was a quarter higher, and its work to part about 0.1 J/m² higher on three oxides and 1.0 higher on one nitride. So its values needn't be real chromium's.", "The pair was screened for reactions by a potential with no spin, which can miss this metal's.", "There is no Hubbard U, and no spin unless the metal is a magnet, so electrons that pass to the oxide's cations are poorly described."], "work_of_adhesion_J_per_m2": 2.41, "work_to_part_J_per_m2": 2.41, "work_to_part_before_sides_relax_J_per_m2": 4.42, "work_to_part_by_PET_MAD_J_per_m2": 2.31, "given_back_as_sides_relax_J_per_m2": {"film": 0.11, "ceramic": 1.9}, "contact_angle_degrees": 103, "metal_surface_energy_J_per_m2": 3.13, "ceramic_surface_energy_mean_of_both_faces_J_per_m2": 1.17, "first_layer_above_highest_ceramic_atom_angstrom": 1.26, "first_layer_to_nearest_ceramic_atom": {"Cr–O": {"least_angstrom": 1.92, "mean_angstrom": 2.18, "film_atoms": 12, "film_atoms_near_the_least": 10, "near_means_within_angstrom": 0.35}, "Cr–In": {"least_angstrom": 2.65, "mean_angstrom": 2.98, "film_atoms": 12, "film_atoms_near_the_least": 7, "near_means_within_angstrom": 0.35}, "Cr–Ta": {"least_angstrom": 3.06, "mean_angstrom": 3.61, "film_atoms": 12, "film_atoms_near_the_least": 4, "near_means_within_angstrom": 0.35}}, "in_the_top_angstrom_of_a_cell_of_the_bare_face": "2 O and 1 In", "area_angstrom2": 74.7, "film_principal_strains": [0.0193, -0.0043], "angle_as_laid_between_film_shortest_in_plane_bond_and_face_shortest_repeat_degrees": 19.7, "k_mesh": [5, 2, 1], "electron_barrier_with_HSE06_edges_eV": 1.1, "ceramic_HSE06_gap_on_its_mesh_eV": 5.46, "barrier_range_over_the_middle_atoms_eV": 0.38, "barrier_definition": "The bulk's HSE06 conduction edge, lined up on the electrostatic potential at the slab's middle atoms, less the slab's r²SCAN+rVV10 Fermi level. The range is the span of those atoms' line-ups. That span is between single sites of a thin, relaxed slab, and isn't the mean's error. In 173 test designs the innermost atoms alone moved the mean by at most about 0.25 eV.", "bulk_HSE06_and_r2SCAN_edges_seconds_on_16_CPUs": 35, "crystals": ["InTaO₄ is indexed in P2/c, with a = 4.831 Å, b = 5.777 Å, c = 5.155 Å, β = 91.3°, as DFT relaxed it. It started from the Crystallography Open Database's entry 4329321, which PET-MAD relaxed first."], "structure_relaxed_by_PET_MAD": {"cell_angstrom": [[-5.155, 0.0, 0.0], [0.328, -14.489, 0.0], [0.0, 0.0, 28.93]], "elements": ["O", "O", "O", "O", "O", "O", "In", "In", "In", "Ta", "Ta", "Ta", "O", "O", "O", "O", "O", "O", "O", "O", "O", "O", "O", "O", "Ta", "Ta", "Ta", "In", "In", "In", "O", "O", "O", "O", "O", "O", "O", "O", "O", "O", "O", "O", "In", "In", "In", "Ta", "Ta", "Ta", "O", "O", "O", "O", "O", "O", "O", "O", "O", "O", "O", "O", "Ta", "Ta", "Ta", "In", "In", "In", "O", "O", "O", "O", "O", "O", "Cr", "Cr", "Cr", "Cr", "Cr", "Cr", "Cr", "Cr", "Cr", "Cr", "Cr", "Cr", "Cr", "Cr", "Cr", "Cr", "Cr", "Cr", "Cr", "Cr", "Cr", "Cr", "Cr", "Cr", "Cr", "Cr", "Cr", "Cr", "Cr", "Cr", "Cr", "Cr", "Cr", "Cr", "Cr", "Cr", "Cr", "Cr", "Cr", "Cr", "Cr", "Cr", "Cr", "Cr", "Cr", "Cr", "Cr", "Cr"], "positions_angstrom": [[-2.074, -8.403, 5.5], [-2.184, -3.574, 5.5], [-1.965, -13.233, 5.5], [-0.171, -6.083, 5.501], [-0.28, -1.253, 5.501], [-0.061, -10.913, 5.501], [-3.645, -9.658, 6.025], [-3.754, -4.828, 6.025], [-3.535, -14.488, 6.025], [-1.123, -7.243, 6.626], [-1.232, -2.413, 6.626], [-1.013, -12.073, 6.626], [-4.694, -8.306, 7.151], [-4.803, -3.476, 7.151], [-4.584, -13.135, 7.151], [-2.707, -6.182, 7.151], [-2.816, -1.352, 7.151], [-2.598, -11.011, 7.151], [-0.166, -6.201, 8.292], [-0.276, -1.372, 8.292], [-0.057, -11.031, 8.292], [-2.081, -8.287, 8.292], [-2.19, -3.458, 8.292], [-1.972, -13.117, 8.292], [-3.701, -7.245, 8.741], [-3.811, -2.415, 8.741], [-3.592, -12.075, 8.741], [-1.07, -9.66, 9.555], [-1.179, -4.83, 9.555], [-1.289, -0.0, 9.555], [-2.951, -5.992, 9.925], [-3.06, -1.162, 9.925], [-2.841, -10.822, 9.925], [-4.453, -8.497, 9.925], [-4.562, -3.668, 9.925], [-4.344, -13.327, 9.925], [-1.847, -8.517, 11.312], [-2.0, -3.639, 11.293], [-1.803, -13.309, 11.303], [-0.382, -5.973, 11.261], [-0.516, -1.139, 11.32], [-0.271, -10.813, 11.338], [-3.633, -9.654, 11.603], [-3.751, -4.855, 11.597], [-3.869, -0.034, 11.613], [-1.087, -7.236, 12.466], [-1.255, -2.417, 12.488], [-1.067, -12.057, 12.482], [-4.567, -8.256, 12.908], [-4.733, -3.443, 12.869], [-4.598, -13.177, 12.945], [-2.72, -6.166, 12.959], [-2.854, -1.312, 13.044], [-2.697, -11.001, 13.023], [-0.095, -6.156, 13.962], [-0.261, -1.397, 14.093], [-0.138, -11.122, 14.123], [-1.958, -8.194, 14.088], [-2.222, -3.506, 14.007], [-2.031, -13.137, 14.034], [-3.7, -7.256, 14.509], [-3.873, -2.545, 14.486], [-3.683, -12.176, 14.469], [-1.054, -9.615, 15.345], [-1.449, -5.072, 15.233], [-1.062, -14.536, 15.247], [-4.302, -6.524, 16.311], [-2.897, -1.874, 16.126], [-3.228, -11.302, 16.174], [-4.177, -8.845, 15.456], [-4.775, -3.785, 15.582], [-4.235, -13.514, 15.777], [-5.079, -3.448, 17.453], [-6.765, -1.145, 17.588], [-8.065, -5.905, 17.491], [-4.7, -10.799, 17.572], [-6.615, -8.292, 17.69], [-8.23, -13.043, 17.412], [-7.429, -3.44, 17.544], [-4.206, -1.265, 17.552], [-5.692, -6.139, 17.582], [-7.229, -10.706, 17.595], [-3.79, -8.231, 17.323], [-5.492, -13.256, 17.523], [-6.592, -4.695, 19.458], [-8.442, -2.304, 19.402], [-4.788, -7.121, 19.422], [-6.429, -11.973, 19.387], [-8.193, -9.562, 19.426], [-4.676, -14.359, 19.383], [-5.845, -2.275, 19.456], [-7.286, -14.353, 19.377], [-4.046, -4.69, 19.375], [-5.568, -9.524, 19.423], [-7.438, -7.091, 19.462], [-3.86, -11.949, 19.37], [-4.914, -3.501, 21.347], [-6.687, -1.086, 21.347], [-8.295, -5.916, 21.347], [-4.749, -10.746, 21.347], [-6.522, -8.331, 21.347], [-8.131, -13.161, 21.347], [-7.491, -3.501, 21.348], [-4.109, -1.086, 21.348], [-5.718, -5.916, 21.348], [-7.327, -10.746, 21.348], [-3.945, -8.331, 21.348], [-5.554, -13.161, 21.348], [-6.604, -4.709, 23.43], [-8.378, -2.294, 23.43], [-4.832, -7.124, 23.43], [-6.44, -11.953, 23.43], [-8.213, -9.538, 23.43], [-4.667, -14.368, 23.43], [-5.8, -2.294, 23.43], [-7.245, -14.368, 23.43], [-4.027, -4.709, 23.43], [-5.636, -9.538, 23.43], [-7.409, -7.123, 23.43], [-3.863, -11.953, 23.43]]}, "structure_relaxed_by_DFT": {"cell_angstrom": [[-5.155, 0.0, 0.0], [0.328, -14.489, 0.0], [0.0, 0.0, 28.93]], "elements": ["O", "O", "O", "O", "O", "O", "In", "In", "In", "Ta", "Ta", "Ta", "O", "O", "O", "O", "O", "O", "O", "O", "O", "O", "O", "O", "Ta", "Ta", "Ta", "In", "In", "In", "O", "O", "O", "O", "O", "O", "O", "O", "O", "O", "O", "O", "In", "In", "In", "Ta", "Ta", "Ta", "O", "O", "O", "O", "O", "O", "O", "O", "O", "O", "O", "O", "Ta", "Ta", "Ta", "In", "In", "In", "O", "O", "O", "O", "O", "O", "Cr", "Cr", "Cr", "Cr", "Cr", "Cr", "Cr", "Cr", "Cr", "Cr", "Cr", "Cr", "Cr", "Cr", "Cr", "Cr", "Cr", "Cr", "Cr", "Cr", "Cr", "Cr", "Cr", "Cr", "Cr", "Cr", "Cr", "Cr", "Cr", "Cr", "Cr", "Cr", "Cr", "Cr", "Cr", "Cr", "Cr", "Cr", "Cr", "Cr", "Cr", "Cr", "Cr", "Cr", "Cr", "Cr", "Cr", "Cr"], "positions_angstrom": [[-2.074, -8.403, 5.5], [-2.184, -3.574, 5.5], [-1.965, -13.233, 5.5], [-0.171, -6.083, 5.501], [-0.28, -1.253, 5.501], [-0.061, -10.913, 5.501], [-3.645, -9.658, 6.025], [-3.754, -4.828, 6.025], [-3.535, -14.488, 6.025], [-1.123, -7.243, 6.626], [-1.232, -2.413, 6.626], [-1.013, -12.073, 6.626], [-4.694, -8.306, 7.151], [-4.803, -3.476, 7.151], [-4.584, -13.135, 7.151], [-2.707, -6.182, 7.151], [-2.816, -1.352, 7.151], [-2.598, -11.011, 7.151], [-0.166, -6.201, 8.292], [-0.276, -1.372, 8.292], [-0.057, -11.031, 8.292], [-2.081, -8.287, 8.292], [-2.19, -3.458, 8.292], [-1.972, -13.117, 8.292], [-3.701, -7.245, 8.741], [-3.811, -2.415, 8.741], [-3.592, -12.075, 8.741], [-1.07, -9.66, 9.555], [-1.179, -4.83, 9.555], [-1.289, -0.0, 9.555], [-2.951, -5.992, 9.925], [-3.06, -1.162, 9.925], [-2.841, -10.822, 9.925], [-4.453, -8.497, 9.925], [-4.562, -3.668, 9.925], [-4.344, -13.327, 9.925], [-1.857, -8.513, 11.271], [-2.002, -3.634, 11.258], [-1.814, -13.308, 11.279], [-0.378, -5.977, 11.235], [-0.504, -1.148, 11.278], [-0.265, -10.823, 11.301], [-3.636, -9.652, 11.63], [-3.754, -4.849, 11.625], [-3.871, -0.039, 11.663], [-1.101, -7.234, 12.454], [-1.237, -2.424, 12.476], [-1.062, -12.063, 12.475], [-4.591, -8.254, 12.885], [-4.736, -3.44, 12.849], [-4.617, -13.175, 12.944], [-2.725, -6.169, 12.927], [-2.807, -1.294, 13.044], [-2.677, -10.984, 13.006], [-0.118, -6.16, 13.952], [-0.212, -1.376, 14.029], [-0.126, -11.082, 14.076], [-1.985, -8.202, 14.048], [-2.212, -3.507, 13.986], [-2.031, -13.114, 14.022], [-3.72, -7.25, 14.495], [-3.848, -2.538, 14.507], [-3.675, -12.126, 14.477], [-1.062, -9.602, 15.343], [-1.446, -5.07, 15.258], [-1.017, -14.542, 15.2], [-4.238, -6.534, 16.309], [-2.898, -1.821, 16.095], [-3.178, -11.262, 16.117], [-4.188, -8.834, 15.433], [-4.774, -3.774, 15.541], [-4.22, -13.486, 15.759], [-4.976, -3.585, 17.53], [-6.755, -1.129, 17.609], [-8.114, -5.845, 17.563], [-4.688, -10.788, 17.601], [-6.518, -8.35, 17.763], [-8.101, -13.123, 17.416], [-7.52, -3.47, 17.628], [-4.182, -1.177, 17.604], [-5.615, -6.068, 17.652], [-7.23, -10.692, 17.619], [-3.867, -8.281, 17.372], [-5.523, -13.251, 17.519], [-6.569, -4.714, 19.683], [-8.389, -2.302, 19.688], [-4.771, -7.132, 19.693], [-6.425, -11.974, 19.625], [-8.204, -9.554, 19.675], [-4.67, -14.381, 19.644], [-5.806, -2.307, 19.674], [-7.245, -14.366, 19.63], [-4.001, -4.717, 19.666], [-5.589, -9.556, 19.683], [-7.399, -7.115, 19.681], [-3.836, -11.973, 19.64], [-4.897, -3.511, 21.753], [-6.67, -1.096, 21.753], [-8.279, -5.926, 21.753], [-4.733, -10.756, 21.753], [-6.506, -8.341, 21.753], [-8.115, -13.171, 21.753], [-7.474, -3.511, 21.754], [-4.093, -1.096, 21.754], [-5.702, -5.926, 21.754], [-7.31, -10.756, 21.754], [-3.928, -8.341, 21.754], [-5.537, -13.171, 21.754], [-6.588, -4.718, 23.836], [-8.361, -2.304, 23.836], [-4.815, -7.133, 23.836], [-6.424, -11.963, 23.836], [-8.197, -9.548, 23.836], [-4.651, -14.378, 23.836], [-5.784, -2.304, 23.836], [-7.228, -14.378, 23.836], [-4.011, -4.718, 23.836], [-5.619, -9.548, 23.836], [-7.392, -7.133, 23.836], [-3.846, -11.963, 23.836]]}, "notes_on_the_results": {"warnings": ["The ceramic's top, from which the height is taken, is at its highest O, and 0.61 Å above the bare face's. Of the atoms in its outer 1 Å, 3 of 6 O have risen by 0.40 to 0.61 Å, 1 of 3 In has risen by 0.17 Å and 2 of 6 O have sunk by 0.16 to 0.27 Å. The rest have kept their heights within 0.1 Å.", "Relaxed from where they part, the two sides would give 2.60 J/m². The work to part is less, since a side lies lower when it's relaxed as it was first made.", "The ceramic itself would cleave for less than the work of adhesion, at 2.34 J/m²."]}, "run_times": ["search of a film's placings with PET-MAD (120 atoms): 226 s on 16 vCPUs (AMD EPYC).", "r²SCAN+rVV10 relaxation of a slab in our DFT code (120 atoms): 747 s on 60 vCPUs (AMD EPYC).", "r²SCAN+rVV10 relaxation of a slab in our DFT code, 5 runs (48 to 72 atoms): 54 to 836 s each on 16 vCPUs (AMD EPYC).", "r²SCAN+rVV10 levels of a slab in our DFT code (120 atoms): 134 s on 60 vCPUs (Intel Xeon)."]}